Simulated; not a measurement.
{"formula": "AgGaS2", "space_group": "I-42d", "property": "sound speeds, the Debye temperature, and rough estimates of the thermal conductivity", "method": {"name": "Christoffel's equation for sound, starting from the crystal as relaxed in PBE", "program": "dft", "run_in": "PBE", "by_quantity": ["Debye temperature, longitudinal speed of sound, transverse speed of sound: PBE, from the elastic constants"], "in_general": "The elastic constants, from strained cells in the ground state's own method, give the speeds and the Debye temperature. Cahill's model gives the conductivity of a glass, and Slack's formula a rough one for the crystal, with no scattering calculated and the anharmonicity guessed from Poisson's ratio. In our test on 51 measured crystals, with r²SCAN's elastic constants, Slack's was typically off by a factor of 2.6, either way. The ground state's own program gives the stresses. Our own scripts fit the elastic constants to them, and apply the published formulas."}, "values": {"longitudinal_sound_speed_of_a_polycrystal_in_km/s": 4.43, "shear_sound_speed_of_a_polycrystal_in_km/s": 2.16, "Debye_mean_of_the_sound_speeds_in_km/s": 2.41, "highest_sound_speed_in_any_direction_in_km/s": 4.7, "lowest_sound_speed_in_any_direction_in_km/s": 1.69, "acoustic_impedance_of_a_polycrystal_in_MRayl": 20.1, "Debye_temperature_from_the_elastic_constants_in_K": 255, "least_lattice_thermal_conductivity_at_300_K_by_Cahill's_model_in_W/(m_K)": 0.58, "lattice_thermal_conductivity_at_300_K_by_Slack's_formula_in_W/(m_K)": 1.6}, "structure": {"cell": {"a": 5.774, "c": 10.621}, "sites": [["Ag", "4a", 0, 0, 0], ["Ga", "4b", 0, 0, 0.5], ["S", "8d", 0.2862, 0.25, 0.125]], "relaxed_in": "PBE", "starting_structure": "a measured one from the Crystallography Open Database"}, "notes_on_the_results": {"notes": ["Sound, from the elastic constants by the DFT code's PBE: in a polycrystal 4.43 km/s lengthwise and 2.16 in shear, from a bulk modulus of 60.6 GPa, a shear modulus of 21.2 GPa and a density of 4.53 g/cm³. Its acoustic impedance is 20.1 MRayl.", "The three waves' speeds in km/s are 4.23, 2.68 and 2.43 along a; 4.04, 2.43 and 2.43 along c. Over all directions they range from 1.69 to 4.70.", "Debye temperature: 255 K, from a mean speed of 2.41 km/s, which is over the single crystal's directions and weights the slowest waves most.", "Cahill's model gives 0.58 W/(m K) at 300 K for the conductivity that its lattice would have as a glass, which is roughly the least that it could have.", "Slack's formula gives 1.6 W/(m K) at 300 K, for 8 atoms in the primitive cell and a Grüneisen parameter of 2.08, which is only guessed from Poisson's ratio, 0.34. No scattering of phonons was calculated."]}, "run_times": {"this_calculation": ["PBE relaxation in a fixed cell for the elastic constants, 2 runs (8 atoms, 288 k-points): 67 s (6 steps) and 73 s (7 steps) on 16 vCPUs (Intel Xeon).", "PBE relaxation in a fixed cell for the elastic constants, 3 runs (8 atoms, 288 k-points): from 21 s (1 step) to 36 s (5 steps) on 4 vCPUs, summing to 92 s.", "PBE single point for the elastic constants (8 atoms, 288 k-points): 4 s on 4 vCPUs (AMD EPYC).", "Together these used 44 vCPU-minutes."]}}